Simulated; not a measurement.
{"formula": "MgRhAl11", "space_group": "C2/m", "property": "relaxed structure and formation energy", "method": {"name": "r²SCAN", "program": "dft", "known_error": "On alloys and other crystals with few anions or none in our tests, it missed measured formation enthalpies by 0.05 eV per atom and volumes by 1.5% on average. Its competing phases and elements may have used any of our builds. Put on one zero, their energies agreed within 0.13 meV per atom in nine of ten, but about one magnetic run in fifty ended in another state."}, "notes": ["A learned potential took the relaxation's first steps, and DFT finished it. No distortion of lower symmetry was looked for, except any that an order of spins or orbitals brings, so the crystal may be unstable against one.", "The hull is built from a list of measured and predicted phases of these elements, in the same method. Most of those were relaxed by a learned potential and then loosely by DFT, which in a few left the potential's cell as it was.", "In our tests the cohesive energies of 22 transition metals missed by 0.4 eV per atom on average, and a compound carries its elements' errors in proportion.", "The states at the Fermi level are averaged over about 0.1 eV.", "A label such as Al1 counts that element's sites, in the structure's order.", "The formation energy is relative to hcp Mg, fcc Rh and fcc Al.", "Our list of phases has no other structure of this formula, so none was compared."], "structure": {"cell": {"a": 5.181, "b": 12.838, "c": 6.872, "beta": 110.13}, "sites": [["Mg", "2a", 0, 0, 0], ["Rh", "2d", 0, 0.5, 0.5], ["Al", "2c", 0, 0, 0.5], ["Al", "4e", 0.25, 0.25, 0], ["Al", "8j", 0.103, 0.3939, 0.2173], ["Al", "8j", 0.1758, 0.1731, 0.3557]], "relaxed_in": "r²SCAN", "before_relaxation": {"source": "a calculated one from the Alexandria database", "space_group": "C2/m", "cell": {"a": 5.17, "b": 12.789, "c": 7.078, "beta": 108.65}, "sites": [["Mg", "2a", 0, 0, 0], ["Rh", "2d", 0, 0.5, 0.5], ["Al", "2c", 0, 0, 0.5], ["Al", "4e", 0.25, 0.25, 0], ["Al", "8j", 0.1071, 0.3929, 0.2213], ["Al", "8j", 0.1773, 0.1738, 0.3576]]}}, "values": {"formation_energy_eV_per_atom": -0.132, "energy_above_hull_meV_per_atom": 89, "cohesive_energy_eV_per_atom": 3.72, "band_gap_eV": 0.0, "states_at_fermi_level_per_eV_per_atom": 0.38, "unenhanced_sommerfeld_coefficient_mJ_per_K2_per_mol_of_atoms": 0.89, "density_g_per_cm3": 3.28, "volume_Å3_per_atom": 16.5, "magnetic_order": "none", "dimensions_of_bonding": 3, "is_polar": false, "nearest_neighbours_Å": {"Rh–Al": 2.57, "Al–Al": 2.59, "Mg–Al": 3.19}, "neighbours": {"Mg": "18 Al at 3.19 to 3.46 Å and 2 Rh at 3.52 Å", "Rh": "10 Al (4 at 2.57, 2 at 2.59 and 4 at 2.76 Å) and 2 Mg at 3.52 Å [distorted icosahedron]", "Al1": "2 Rh at 2.59 Å, 8 Al (4 at 2.67 and 4 at 2.72 Å) and 2 Mg at 3.44 Å [icosahedron]", "Al2": "10 Al at 2.59 to 2.85 Å and 2 Mg at 3.46 Å [icosahedron]", "Al3": "1 Rh at 2.57 Å, 9 Al at 2.65 to 2.97 Å and 2 Mg at 3.23 and 3.26 Å [distorted icosahedron]", "Al4": "12 Al at 2.72 to 3.26 Å, 1 Rh at 2.76 Å and 1 Mg at 3.19 Å"}, "lowest_mixture_of_other_formulas": [{"formula": "Rh2Al9", "space_group": "P2_1/c", "share_of_atoms": 0.423, "formation_energy_eV_per_atom": -0.517, "structure_is_from": "the Materials Project"}, {"formula": "Al", "share_of_atoms": 0.346}, {"formula": "MgAl2", "space_group": "P6_3/mmc", "share_of_atoms": 0.231, "formation_energy_eV_per_atom": -0.012, "structure_is_from": "the Materials Project"}], "energy_above_that_mixture_meV_per_atom": 89}, "notes_on_the_results": {"notes": ["No moments survive from a start with parallel spins."]}, "run_times": {"relaxation_and_ground_state": ["The learned potential PET-MAD, first guess at the structure, which DFT may not use (13 atoms): 11 s on 4 vCPUs (Intel Xeon).", "r²SCAN single point, 2 runs (13 atoms): 18 s (192 k-points, light settings) and 20 s (48 k-points, spin-polarised) on 4 vCPUs (Intel Xeon).", "r²SCAN single point (13 atoms, 192 k-points, spin-polarised, light settings): 8 s on 16 vCPUs (Intel Xeon).", "r²SCAN relaxation, 2 runs (13 atoms): 8 s (192 k-points, 8 steps) and 17 s (450 k-points, 4 steps) on 16 vCPUs.", "r²SCAN single point with band energies (13 atoms, 240 k-points, bands at 338 k-points): 8 s on 16 vCPUs (AMD EPYC).", "Together these used 14 vCPU-minutes."]}}